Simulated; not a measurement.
{"material": "amorphous SiO₂/largely crystalline HfO₂ with an oxide layer of 50% Dy and 50% Zr, at 3.6×10¹⁴ cations/cm²", "family": "thinner and thicker dipole layers between amorphous silica and largely crystalline hafnia", "design": {"dopant": "Dy", "codopant": "Zr", "share": 50, "cations": 4}, "added_cations_1e14_per_cm2": {"Dy": 1.81, "Zr": 1.81}, "method": "Learned potentials made this structure. NEP89 quenched the two films, and PET-MAD relaxed them, and then, with every mass set to 25 u, melted the middle of the stack at 5000 K, held it at 3200 K for 4.5 ps, cooled it to 1400 K in 9 ps and then to 100 K, and relaxed it. r²SCAN in our DFT code at 500 eV (PAW, Γ point, dipole correction) then relaxed it for up to 12 steps, towards 0.12 eV/Å. Atoms tagged 0 stayed where the potentials put them, and those tagged 2 moved as one body. The undoped stacks' and crystalline oxides' values were calculated beforehand in our DFT code, with the same PAW files. A threshold shift is the vacuum step of a blank, which is the same stack with a layer of HfO₂, less this stack's. The learned potential is poor for open 4f shells, so it melted Y in place of Dy, and only the DFT relaxation tells the two apart. There Dy is trivalent, with its 4f electrons held in the core, so their levels are left out of the gap. The blank's layer has as many cations as this one. What HSE06 adds to the blank is taken from a blank with eight. No cell was tested for whether bonds still join the silica to the hafnia.", "check_against_measurements": "At this dose the method failed its check. With La, Al and Y, mean shifts from the blank were 0.165 V off, where predicting no shift gives 0.166, though the three came out in the measured order. From the stack with no layer, which wasn't the check's zero, they were 0.05 V off. The measured values were interpolated or scaled from other doses, and the other elements and quantities are unchecked at this one. Measured with Dy alone, in other stacks: about −0.25 V from a 1 nm cap, of which an unknown share reached the interface (Van Elshocht et al., Journal of Vacuum Science and Technology B 27, 209, 2009). No measured shift was compared for Zr.", "limits": "There is no silicon channel, gate metal or fixed charge, and the layer was put at the interface by hand. The potentials have no explicit long-range electrostatics. PET-MAD's energies favour large dipoles more than r²SCAN's do, so it probably exaggerates differences between layers. The slab's free faces can set its gap. The melt's height is fixed by an assumed volume for each oxide, which the added thickness mostly repeats.", "note": "This is one small glass. Its step scatters from glass to glass by 0.6 to 1.2 V, depending on the layer, so only the mean of many is a prediction. A state's shares are as our DFT code divides it among the atoms, and another division would give other shares.", "caution": "Some of these results are doubtful; see the notes after them.", "zero_of_the_shifts": "The blank only adds HfO₂ to HfO₂, which should shift nothing, yet its vacuum step lies 0.21 ± 0.05 V from that of the stack with no layer, for an unknown cause. So the zero of these shifts is unsure by about that much, and those from the blank were mostly more negative than the measured ones. This layer's mean shift is negative from the blank and positive from the stack with no layer, so the calculation doesn't show which way it moves a threshold.", "threshold_shift_of_all_cells_V": {"mean": -0.064, "standard_error": 0.065, "cells": 128, "mean_from_the_stack_with_no_layer": 0.15}, "r2SCAN": {"vacuum_step_hafnia_less_silica_eV": -0.861, "slab_gap_eV": 4.036, "highest_filled_state_shares": {"O": 0.95, "Si": 0.0, "Hf": 0.05, "Zr": 0.0, "Dy": 0.0}, "lowest_empty_state_shares": {"O": 0.39, "Si": 0.0, "Hf": 0.58, "Zr": 0.03, "Dy": 0.0}, "threshold_shift_V": -1.13, "largest_force_left_eV_per_angstrom": 0.773, "dopants": {"Dy": {"effective_coordination_number": 5.1, "oxygen_bond_angstrom": 2.278, "share_of_its_oxygens_on_Si": 0.58, "share_of_its_oxygens_on_Hf": 0.5}, "Zr": {"effective_coordination_number": 4.73, "oxygen_bond_angstrom": 2.069, "share_of_its_oxygens_on_Si": 0.25, "share_of_its_oxygens_on_Hf": 0.75}}, "Si_O_Si_bridges": 45, "oxygens_on_one_Si": 7, "O_O_bonds": 0}, "structure_from_the_learned_potentials": {"cell_angstrom": [10.5, 10.5, 28.0], "elements": "O O O Si O O O Si Si Si O O O O Si O O O O O O O O O O Si Si O O O Si Si O Si O O Si O O O Si Si Si O Si O O Si O O O O O O O O Si O Si O O Si Si O Si O Si Si O Si O O O Hf O O Hf O O Hf O O O Hf O O Hf Hf Hf O O Hf Hf O O O Hf Hf O O O O O O O Hf O Hf Hf Hf O O O O O O O Hf O O Hf O O Hf O Hf O O O Hf Hf O Hf O O O O O O O O Hf Hf O O O O O Zr O Dy Zr Dy O O", "tags": "10011101101011011000001010011010111000100000101001110010001011000011011122122111111212222111221121222212211112121222111122112111111121211222212111111111111", "positions_angstrom": [[8.332, 10.2, 12.009], [8.244, 7.063, 5.165], [1.873, 1.411, 6.985], [2.38, 4.358, 11.778], [3.703, 6.909, 16.528], [2.219, 6.695, 10.279], [1.326, 9.439, 7.254], [7.014, 6.008, 10.913], [9.559, 2.649, 9.501], [7.905, 9.722, 8.461], [6.802, 2.025, 12.146], [9.821, 8.393, 6.444], [7.71, 7.465, 11.351], [0.831, 3.846, 12.067], [4.308, 3.884, 6.374], [3.46, 1.561, 14.647], [5.538, 3.3, 10.213], [9.495, 9.501, 8.79], [7.973, 9.884, 5.25], [5.726, 4.216, 5.65], [7.394, 2.097, 5.518], [3.8, 10.243, 7.479], [9.339, 2.052, 12.831], [7.485, 3.846, 7.567], [7.338, 5.857, 9.31], [7.238, 3.66, 5.954], [0.405, 1.994, 6.734], [0.084, 1.96, 10.556], [7.564, 4.504, 11.458], [1.698, 5.361, 7.721], [4.608, 8.613, 12.794], [2.68, 9.256, 8.102], [2.98, 4.12, 10.271], [2.517, 2.424, 13.734], [8.035, 2.282, 9.94], [7.784, 0.582, 7.58], [1.443, 4.853, 6.19], [3.001, 4.612, 5.68], [3.356, 3.262, 12.591], [8.394, 4.509, 5.176], [8.338, 4.94, 8.425], [3.43, 1.327, 7.374], [1.965, 6.646, 8.66], [0.536, 7.417, 8.717], [7.307, 9.068, 11.376], [4.382, 4.26, 7.978], [9.485, 4.266, 9.374], [0.031, 8.687, 7.846], [7.431, 8.528, 7.422], [2.317, 9.396, 9.71], [1.384, 1.454, 12.959], [6.004, 9.27, 12.314], [0.649, 3.451, 6.097], [0.347, 5.81, 5.387], [7.073, 9.593, 9.836], [4.195, 2.248, 6.287], [9.213, 5.822, 5.702], [9.158, 5.789, 7.329], [6.977, 3.063, 10.916], [9.852, 1.128, 5.854], [3.86, 8.232, 11.448], [0.24, 2.302, 12.109], [8.248, 0.815, 6.026], [3.086, 7.684, 8.041], [8.273, 8.459, 6.007], [10.147, 2.132, 8.129], [2.327, 8.258, 10.931], [4.172, 3.407, 9.355], [3.798, 1.894, 8.846], [7.989, 1.11, 12.788], [1.369, 8.642, 12.162], [5.527, 5.984, 11.481], [9.254, 0.983, 20.559], [5.331, 9.82, 21.26], [6.308, 2.484, 18.557], [4.057, 2.677, 22.457], [5.53, 6.14, 20.947], [6.398, 5.463, 14.84], [9.567, 7.948, 20.066], [3.315, 2.643, 16.371], [7.234, 5.345, 17.37], [1.642, 8.325, 18.071], [8.058, 0.365, 17.468], [2.95, 7.702, 22.203], [0.394, 10.397, 18.598], [1.162, 4.353, 20.764], [5.424, 2.607, 20.917], [7.884, 0.94, 22.095], [0.493, 6.349, 20.747], [10.034, 0.025, 15.673], [2.184, 6.155, 19.447], [10.078, 1.303, 17.371], [2.71, 4.356, 22.066], [3.511, 9.657, 22.652], [8.945, 3.749, 20.239], [7.402, 6.613, 19.984], [0.092, 2.551, 21.024], [6.059, 0.445, 18.056], [6.13, 8.088, 21.749], [6.979, 5.928, 22.444], [3.917, 4.26, 20.421], [6.445, 4.326, 20.54], [8.771, 7.651, 17.07], [8.844, 9.461, 22.057], [1.256, 8.298, 21.294], [2.405, 10.365, 17.735], [8.99, 2.962, 17.302], [8.063, 9.973, 15.562], [7.798, 3.804, 18.546], [8.105, 7.562, 21.618], [8.057, 8.283, 14.519], [9.253, 2.61, 22.576], [0.858, 7.486, 15.212], [1.579, 2.686, 22.629], [1.681, 6.111, 22.508], [1.234, 0.694, 21.088], [4.118, 9.25, 18.066], [7.075, 7.543, 18.288], [7.571, 0.832, 14.294], [1.061, 5.327, 16.648], [10.342, 9.79, 20.495], [3.984, 7.73, 20.545], [2.61, 9.603, 15.969], [7.954, 6.533, 15.348], [6.268, 10.497, 22.835], [5.193, 5.481, 16.651], [10.33, 5.745, 18.775], [0.598, 2.644, 18.962], [3.72, 9.529, 13.805], [3.449, 7.39, 18.556], [1.481, 4.408, 18.545], [6.14, 7.451, 16.457], [8.017, 4.254, 21.942], [4.411, 4.117, 15.404], [6.548, 0.879, 20.53], [6.431, 9.227, 19.177], [5.236, 6.366, 18.701], [6.778, 2.692, 22.425], [9.409, 5.986, 21.954], [3.934, 0.881, 20.581], [4.135, 5.968, 22.466], [4.465, 8.717, 15.674], [2.81, 1.076, 22.228], [5.959, 10.041, 16.196], [1.764, 3.495, 14.729], [4.854, 7.446, 13.941], [4.102, 1.222, 17.56], [1.581, 1.571, 16.831], [0.96, 5.509, 14.614], [3.29, 4.184, 17.695], [4.81, 5.275, 13.361], [0.266, 7.144, 17.277], [1.371, 9.534, 14.132], [9.522, 5.493, 14.633], [2.491, 5.599, 12.844]]}, "structure_after_r2SCAN": {"cell_angstrom": [10.5, 10.5, 28.0], "elements": "O O O Si O O O Si Si Si O O O O Si O O O O O O O O O O Si Si O O O Si Si O Si O O Si O O O Si Si Si O Si O O Si O O O O O O O O Si O Si O O Si Si O Si O Si Si O Si O O O Hf O O Hf O O Hf O O O Hf O O Hf Hf Hf O O Hf Hf O O O Hf Hf O O O O O O O Hf O Hf Hf Hf O O O O O O O Hf O O Hf O O Hf O Hf O O O Hf Hf O Hf O O O O O O O O Hf Hf O O O O O Zr O Dy Zr Dy O O", "tags": "10011101101011011000001010011010111000100000101001110010001011000011011122122111111212222111221121222212211112121222111122112111111121211222212111111111111", "positions_angstrom": [[8.526, 10.221, 11.91], [8.244, 7.063, 5.165], [1.873, 1.411, 6.985], [2.854, 4.113, 11.9], [4.527, 6.154, 16.468], [2.29, 6.633, 10.247], [1.326, 9.439, 7.254], [7.203, 6.11, 10.889], [9.716, 2.718, 9.525], [7.905, 9.722, 8.461], [7.033, 2.058, 12.258], [9.821, 8.393, 6.444], [8.128, 7.444, 11.147], [1.269, 3.786, 12.278], [4.308, 3.884, 6.374], [3.806, 0.807, 14.28], [5.708, 3.194, 10.164], [9.495, 9.501, 8.79], [7.973, 9.884, 5.25], [5.726, 4.216, 5.65], [7.394, 2.097, 5.518], [3.8, 10.243, 7.479], [9.6, 2.062, 12.741], [7.485, 3.846, 7.567], [7.298, 5.809, 9.298], [7.238, 3.66, 5.954], [0.405, 1.994, 6.734], [0.373, 2.197, 10.513], [7.499, 4.518, 11.511], [1.698, 5.361, 7.721], [5.129, 7.753, 12.579], [2.68, 9.256, 8.102], [3.245, 4.106, 10.331], [2.943, 1.917, 13.552], [8.23, 2.253, 10.015], [7.784, 0.582, 7.58], [1.443, 4.853, 6.19], [3.001, 4.612, 5.68], [3.769, 2.83, 12.442], [8.394, 4.509, 5.176], [8.338, 4.94, 8.425], [3.43, 1.327, 7.374], [1.965, 6.646, 8.66], [0.536, 7.417, 8.717], [7.572, 9.008, 11.334], [4.382, 4.26, 7.978], [9.498, 4.322, 9.39], [0.031, 8.687, 7.846], [7.431, 8.528, 7.422], [2.428, 9.355, 9.738], [1.644, 1.276, 12.76], [6.36, 8.87, 12.36], [0.649, 3.451, 6.097], [0.347, 5.81, 5.387], [7.118, 9.577, 9.852], [4.195, 2.248, 6.287], [9.213, 5.822, 5.702], [9.158, 5.789, 7.329], [7.122, 2.994, 10.925], [9.852, 1.128, 5.854], [4.149, 8.049, 11.297], [0.551, 2.289, 12.11], [8.248, 0.815, 6.026], [3.086, 7.684, 8.041], [8.273, 8.459, 6.007], [10.147, 2.132, 8.129], [2.585, 8.164, 10.926], [4.302, 3.36, 9.337], [3.798, 1.894, 8.846], [8.281, 1.087, 12.799], [1.699, 8.448, 12.22], [5.808, 6.305, 11.648], [10.164, 0.129, 20.451], [6.24, 8.966, 21.152], [7.137, 1.646, 18.51], [4.966, 1.823, 22.35], [6.439, 5.286, 20.839], [7.217, 4.805, 14.728], [10.512, 7.107, 19.87], [4.126, 1.848, 16.104], [7.96, 4.488, 17.306], [2.53, 7.637, 18.136], [8.791, -0.377, 17.294], [3.86, 6.848, 22.096], [1.161, 9.601, 18.459], [2.072, 3.499, 20.657], [6.333, 1.753, 20.809], [8.794, 0.086, 21.988], [1.402, 5.495, 20.639], [10.719, -0.492, 15.455], [3.035, 5.34, 19.253], [10.903, 0.56, 17.272], [3.62, 3.502, 21.959], [4.42, 8.803, 22.545], [9.825, 2.871, 20.141], [8.313, 5.77, 19.878], [1.001, 1.697, 20.916], [6.82, -0.372, 17.958], [7.039, 7.234, 21.641], [7.888, 5.074, 22.337], [4.826, 3.406, 20.314], [7.354, 3.472, 20.432], [9.578, 6.761, 16.992], [9.754, 8.607, 21.95], [2.165, 7.444, 21.187], [3.255, 9.672, 17.752], [9.832, 2.209, 17.252], [8.695, 9.591, 15.329], [8.599, 3.01, 18.487], [9.015, 6.708, 21.511], [8.794, 7.833, 14.42], [10.162, 1.756, 22.469], [1.58, 6.908, 15.357], [2.489, 1.832, 22.522], [2.59, 5.257, 22.4], [2.144, -0.16, 20.981], [4.993, 8.572, 18.091], [7.892, 6.706, 18.195], [8.055, 0.647, 14.308], [1.815, 4.684, 16.638], [11.251, 8.936, 20.388], [4.893, 6.876, 20.438], [3.451, 8.907, 16.02], [8.724, 6.052, 15.187], [7.177, 9.643, 22.727], [6.036, 4.695, 16.526], [11.14, 4.856, 18.767], [1.488, 1.791, 18.866], [4.204, 8.507, 13.777], [4.311, 6.667, 18.471], [2.311, 3.582, 18.398], [6.963, 6.706, 16.376], [8.926, 3.4, 21.835], [5.272, 3.324, 15.19], [7.457, 0.025, 20.423], [7.303, 8.395, 19.079], [6.082, 5.58, 18.605], [7.687, 1.838, 22.318], [10.318, 5.132, 21.847], [4.843, 0.027, 20.474], [5.045, 5.114, 22.358], [5.214, 7.948, 15.541], [3.719, 0.222, 22.12], [6.681, 9.334, 16.028], [2.48, 2.955, 14.726], [5.649, 6.737, 13.899], [4.937, 0.505, 17.352], [2.388, 0.814, 16.704], [1.684, 4.992, 14.633], [4.068, 3.337, 17.461], [5.655, 4.616, 13.31], [1.05, 6.427, 17.434], [2.024, 8.934, 14.291], [10.254, 5.002, 14.502], [3.22, 5.254, 12.983]]}, "notes_on_the_results": {"known_limit": "Where our DFT code holds a lanthanide's 4f shell in the core, it uses pslibrary's PAW files with an added f projector. That projector was set by agreement with VASP, so a repeat in VASP isn't wholly independent. "}, "run_times": ["melt and quench of 2 cells with the learned potential PET-MAD, 64 runs (155 atoms): 1,913 to 5,503 s each on 4 vCPUs (AMD EPYC, Intel Xeon).", "r²SCAN relaxation in our DFT code, 128 runs (155 atoms): 96 to 713 s each on 16 vCPUs (AMD EPYC, Intel Xeon).", "HSE06 single point in our DFT code, 4 runs (155 atoms): 552 to 812 s each on 16 vCPUs (AMD EPYC)."]}